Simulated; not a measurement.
{"formula": "Ca2Pt4Sn3Bi", "space_group": "P-4m2", "property": "optical response and colour of a metal", "method": {"name": "r²SCAN", "program": "dft", "known_error": "In our tests on 21 metals, its reflectance near 633 nm missed the measured one by 4 percentage points in the median, but by 19 to 28 in copper, TiN and AuAl₂, and in an earlier test by 38 in VN."}, "notes": ["The spectrum is that of independent particles, without local fields or spin–orbit coupling. The free electrons' damping isn't calculated, but taken as 0.1 eV. The transitions between bands are smeared by 0.1 eV, and their lifetimes, which would smooth peaks and dips, are left out.", "A reflectance is a flat surface's at normal incidence, and the colour is that of its mirror reflection in daylight. They and ε are means over polarisations. The film is free-standing and has that mean ε, and the sunlight is AM1.5G. The sphere is far smaller than the wavelength, and a value for a range is a mean over photon energy.", "The lowest plasmon is taken as the first energy at which ε₁ rises through zero with an ε₂ under 2, or under 5 if that zero is sharp. The strongest peak of energy loss can lie far higher. Over 8 eV ε₁ often grazes zero, so the plasmon can be many eV wide, and another zero could have counted. Its energy hasn't been tested against measurement."], "structure": {"cell": {"a": 4.661, "c": 10.651}, "sites": [["Ca", "2g", 0, 0.5, 0.2323], ["Pt", "1a", 0, 0, 0], ["Pt", "1b", 0.5, 0.5, 0], ["Pt", "2g", 0, 0.5, 0.6363], ["Sn", "1c", 0.5, 0.5, 0.5], ["Sn", "2g", 0, 0.5, 0.8792], ["Bi", "1d", 0, 0, 0.5]], "relaxed_in": "r²SCAN", "starting_structure": "a calculated one from the Alexandria database"}, "values": {"unscreened_plasma_energy_of_free_electrons_eV": 4.56, "least_unscreened_plasma_energy_over_polarisations_eV": 2.67, "polarisation_of_plasmon_and_onset": "across c", "lowest_plasmon_eV": 11.69, "interband_onset_eV": null, "reflectance_percent": {"450 nm": 40, "550 nm": 56, "633 nm": 63, "650 nm": 63}, "permittivity_at_633_nm": {"ε1": -8.3, "ε2": 12}, "interband_ε2": {"0.5 eV": 78, "0.75 eV": 53, "1 eV": 41, "1.25 eV": 26, "1.5 eV": 17, "2 eV": 12, "3 eV": 7.1, "5 eV": 8.2}, "plasmonic_quality_−ε1/ε2_at_633_nm": 0.67, "colour_CIELAB": {"L*": 80, "a*": -1, "b*": 16, "C*": 16}, "sunlight_absorbed_by_an_opaque_piece_percent": 36, "daylight_through_a_10_nm_film_percent": 39, "width_of_hyperbolic_range_eV": 0.0, "absorption_of_a_small_sphere_in_water_um2_per_um3": {"400 to 700 nm": 28, "700 to 1350 nm": 5.0}, "mean_interband_ε2_from_800_to_2500_nm": 40}, "ground_state": {"method": "r²SCAN", "program": "dft", "energy_above_hull_meV_per_atom": 97, "magnetic_order": "none"}, "notes_on_the_results": {"notes": ["The free electrons' plasma energy is 4.56 eV (5.3 across c and 2.7 along c). The plasmon is given for light polarised across c, where the crystal conducts best. That polarisation's ε₁ first rises through zero at 3.20 eV, but with an ε₂ of 7.4 that is too damped to count as a plasmon. The lowest zero that is sharp, or has little loss, is the plasmon at 11.69 eV.", "Up to 8 eV, the mean ε₂ of the transitions between bands has a local peak of 8.4 at 4.9 eV. For light polarised across c, the ε₂ of the transitions between bands is already over 1 at 0.3 eV, the lowest energy that is looked at, so no onset is given. A clear window, in which it stays under 1 just above the plasmon, is looked for only where the plasmon lies under 5 eV.", "At 633 nm, depending on the polarisation, it reflects 61% across c and 66% along c, a contrast of 5 points.", "The absorption of a small sphere of it in water has no strong, clear peak between 0.5 and 5 eV, but rises to 58 μm² per μm³ by 5 eV. The sphere's plasmon needs ε₁ near −3.5 and a small ε₂.", "From 0.3 eV, the lowest energy that is looked at, to 0.99 eV, ε₁ is negative for one polarisation and positive for another, and that is the widest of several such stretches. But to count as hyperbolic it has to be larger in size than ε₂ in both, and no such range is 0.05 eV wide. Within that stretch it comes nearest at 0.64 eV, where ε is −74 + 71i across c and 19 + 62i along c."]}, "run_times": {"this_property": ["r²SCAN single point with independent-particle optics (10 atoms, 256 k-points, 128-point k-mesh for the optics, 173 bands, k·p interpolation between the k-points): 4.4 min on 4 vCPUs (Intel Xeon)."]}}